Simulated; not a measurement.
{"formula": "LaScO2S", "space_group": "P4mm", "property": "quasiparticle band gap", "method": {"name": "G₀W₀ from r²SCAN with the DFT code's correction for the incomplete basis and the self-energy's off-diagonal terms, without phonons or spin–orbit coupling, but for the values that name the coupling", "program": "The DFT code, with the basis correction and the off-diagonal terms from", "known_error": "In our tests on 3 compounds of La or Th, G₀W₀ from r²SCAN with the basis correction and the off-diagonal terms missed 3 measured band gaps by 0.4 eV on average (by 7% in the median) and by 0.6 at worst, and was always too wide. Spin–orbit coupling was included in those tests."}, "notes": ["For the gap with spin–orbit coupling, each band edge is moved as the coupling moves it in r²SCAN.", "Excitons absorb light below this gap: by some tens of meV in a covalent semiconductor, by up to several tenths of an eV in an oxide, and by 1 to 4 eV where molecular ions or separate groups, such as NO₂⁻ or VO₄³⁻, hold them."], "structure": {"cell": {"a": 3.963, "c": 5.85}, "sites": [["La", "1a", 0, 0, 0], ["Sc", "1b", 0.5, 0.5, 0.35], ["O", "2c", 0.5, 0, 0.2405], ["S", "1b", 0.5, 0.5, 0.7776]], "relaxed_in": "r²SCAN", "starting_structure": "a calculated one from the Alexandria database"}, "values": {"band_gap_eV": 4.99, "gap_type": "indirect", "valence_top_at": "Z", "conduction_bottom_at": "R", "least_direct_gap_eV": 5.53, "least_direct_gap_at": "R", "numerical_error_eV": 0.26, "quasiparticle_weight_at_valence_top": 0.78, "quasiparticle_weight_at_conduction_bottom": 0.8, "gap_between_the_same_states_in_r²SCAN_eV": 3.52, "gap_between_the_same_states_with_bare_exchange_eV": 12.4, "band_gap_with_spin_orbit_eV": 4.94, "least_direct_gap_with_spin_orbit_eV": 5.49}, "ground_state": {"method": "r²SCAN", "program": "dft", "energy_above_hull_meV_per_atom": 29, "band_gap_eV": 3.52, "magnetic_order": "none"}, "notes_on_the_results": {"notes": ["On 64 k-points, with the screening and the empty bands cut off at 100 eV, G₀W₀'s gap is an unconverged 5.09 eV between the two states that form the edges with the basis correction, but before the bands mix. Extrapolating the mesh, from 32 and 64 points, changes that by +0.01 eV. The DFT code's own correction for the incomplete basis, taken from two further runs on that finer mesh, one without it and one with it and with the program's own choice of bands and screening cutoff, changes it by +0.06 eV. The self-energy's off-diagonal terms, which let the bands mix, are from one more run on that mesh, with more bands, and change the gap by −0.16 eV. The numerical error is about ±0.26 eV, mostly from the basis. The basis's share of that error isn't measured for this crystal, but is taken as 40% of the correction, and at least 0.25 eV. That of the mixing is taken as 1% of the gap.", "r²SCAN can mix the empty f levels of La with the d levels, which the off-diagonal terms can undo.", "The weights Z, the gaps between the same states and any remark on the bands' order are for the states before they mix.", "The compact f levels of La converge very slowly with the basis in GW, so where they form a band edge, the gap rests on the DFT code's correction for that basis, and may be off by a few tenths of an eV.", "The quasiparticle equation is linearised, but for the off-diagonal terms' effect, which is the difference between its roots with and without them. The weights Z are from the runs without the basis correction.", "The DFT code gives the quasiparticle levels and their correction for the basis, and our own scripts extrapolate them in k-points and interpolate them onto a denser mesh of k-points."]}, "run_times": {"this_property": ["G₀W₀@r²SCAN quasiparticle energies with their ground state, 2 runs (5 atoms, 229 bands, 100 eV screening cutoff): 19 s (32 k-points) and 41 s (64 k-points) on 4 vCPUs (Intel Xeon).", "r²SCAN single point with band energies (5 atoms, 96 k-points, bands at 9 k-points): 7 s on 4 vCPUs (Intel Xeon).", "G₀W₀@r²SCAN quasiparticle energies without the basis correction, with their ground state (5 atoms, 64 k-points, 229 bands, 100 eV screening cutoff): 38 s on 4 vCPUs (Intel Xeon).", "G₀W₀@r²SCAN quasiparticle energies with the basis correction, with their ground state (5 atoms, 64 k-points, 169 bands, 101 eV screening cutoff): 40 s on 4 vCPUs (Intel Xeon).", "G₀W₀@r²SCAN quasiparticle energies with the basis correction and off-diagonal terms, with their ground state (5 atoms, 64 k-points, 200 bands, 101 eV screening cutoff): 85 s on 4 vCPUs (Intel Xeon).", "r²SCAN+SOC single point with band energies (5 atoms, 96 k-points, with a search for the band edges over many further k-points): 5 s on 16 vCPUs (Intel Xeon).", "Together these used 17 vCPU-minutes."]}}